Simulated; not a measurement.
{"formula": "Sr2SmSbO6", "space_group": "P2_1/c", "property": "point defect", "of": {"defect": "N on O's site", "site": ["O", "4e", 0.2714, 0.6933, 0.0429]}, "method": {"name": "DD-RSH-CAM supercell at one k-point, with the atoms held where r²SCAN left them after a search in PBEsol, and corrected for its size", "program": "Our DFT code for the hybrid's energies, with VASP 6.6.1 for the search and the defect's orbitals, our DFT code for the band gap and the permittivities, and pydefect 0.10.1 for the correction", "known_error": "Four deep acceptors' levels were 0.4 to 1.2 eV deeper than measured. Those checks against measurement, and any on this hybrid's levels in the notes, took its energies from VASP, and weren't repeated with our DFT code's, which are used here."}, "notes": ["The remaining notes are on the crystal's structure and ground state.", "Sm is calculated as trivalent, with its 4f electrons held in the core, so their moment and levels are left out. Its PAW file is pslibrary's, regenerated with an added f projector that was set by agreement with VASP.", "Sm's empty 4f level may really lie below the conduction band, and narrow the gap.", "The gap in r²SCAN is usually too narrow, unless a real 4f level lies inside it.", "The ground state's values with spin–orbit coupling are our DFT code's without it, plus the changes that VASP finds in r²SCAN, since our DFT code can't add it with our PAW files that hold 4f electrons in the core."], "caution": "Some of these results are doubtful; see the notes after them.", "structure": {"cell": {"a": 5.859, "b": 5.948, "c": 10.159, "beta": 124.89}, "sites": [["Sr", "4e", 0.2602, 0.0388, 0.7503], ["Sm", "2a", 0, 0, 0], ["Sb", "2d", 0.5, 0, 0.5], ["O", "4e", 0.1845, 0.0268, 0.2691], ["O", "4e", 0.2714, 0.6933, 0.0429], ["O", "4e", 0.3582, 0.2276, 0.0473]], "relaxed_in": "r²SCAN", "starting_structure": "a calculated one from the Materials Project"}, "values": {"host_band_gap_eV": 7.16, "stable_charges": null, "transition_levels": [{"charges": "+3/+2", "above_valence_band_eV": null, "below_conduction_band_eV": null}, {"charges": "+2/+1", "above_valence_band_eV": null, "below_conduction_band_eV": null}, {"charges": "+1/0", "above_valence_band_eV": null, "below_conduction_band_eV": null}, {"charges": "0/-1", "above_valence_band_eV": 3.67, "below_conduction_band_eV": 3.49}]}, "ground_state": {"method": "r²SCAN", "program": "our DFT code", "energy_above_hull_meV_per_atom": 0, "magnetic_order_without_4f_moments": "none"}, "notes_on_the_results": {"notes": ["Charges from +3 to −1 were calculated, in a supercell of 80 atoms whose images lie 11.7 Å apart. There, at one mean-value k-point, away from Γ, VASP relaxed 19 defect structures with PBEsol, and then, with r²SCAN, the best at each charge that the defect held. A relaxation stops, often at its first step in the second functional, once it is predicted to gain under 4 meV more in the first or 8 meV in the second, and that gain is counted. One that runs out of steps may have up to 50 meV left. The size correction (after Kumagai and Oba) uses a static permittivity of 15.8 to 18.6 by axis. Of three sites it is on the one that is lowest at a charge of −1, by 0.00 and 0.03 eV in PBEsol. Its other charges were started only there, and on another site its levels may differ.", "VASP then ran DD-RSH-CAM on five of the defect's structures and on the perfect cell, with the atoms held. Those are the states that were stable in r²SCAN or might become so, and the hybrid hasn't tested any other charge. The valence-band top is the perfect cell's highest level, moved by r²SCAN's step from its k-point to the true top, and the gap of 7.2 eV is DD-RSH-CAM's by our DFT code. These values leave out spin–orbit coupling, which hardly changes the ground state's gap. The 4f electrons of Sm are held in the core, so any band edge, level or trapping that they would bring is left out. DD-RSH-CAM's share of exact exchange falls from 100% at short range to 27% at long range, which is the inverse of the crystal's electronic permittivity, and is half way between at 0.3 Å. Our DFT code then ran each of VASP's DD-RSH-CAM supercells again, with its own PAW files, starting from VASP's spins, and sought no other spin. The hybrid's energies and forces, the potentials for its size corrections and the perfect cell's levels are all our DFT code's. VASP's runs give only the shapes and heights of the defect's orbitals, which decide whether a state counts, and the atoms' shares of the spin.", "The level (0/−1) lies 3.67 eV above the valence-band top and 3.49 eV below the conduction-band bottom.", "At a charge of −1, it has 1 Sb at 1.97 Å, 1 Sm at 2.23 Å and 3 Sr at 2.57 to 2.85 Å, where O had 1 Sb at 1.99 Å, 1 Sm at 2.29 Å and 3 Sr at 2.55 to 2.97 Å. At a charge of 0, with one unpaired electron and 84% of the atoms' spin on one N, it has 1 Sb at 2.04 Å, 1 Sm at 2.37 Å and 3 Sr at 2.63 to 2.97 Å, where O had 1 Sb at 1.99 Å, 1 Sm at 2.29 Å and 3 Sr at 2.55 to 2.97 Å. At a charge of +1, with two unpaired electrons and 82% of the atoms' spin on one N, it has 1 Sb at 2.09 Å, 1 Sm at 2.50 Å and 3 Sr at 2.76 to 3.03 Å, where O had 1 Sb at 1.99 Å, 1 Sm at 2.29 Å and 3 Sr at 2.55 to 2.97 Å. At a charge of +2, with one unpaired electron and 68% of the atoms' spin on one N, it has 1 O at 1.40 Å, 1 Sb at 2.07 Å and 2 Sr at 2.69 Å, where O had 1 Sb at 1.99 Å, 1 Sm at 2.29 Å and 2 Sr at 2.55 to 2.81 Å (of which 1 Sm is now 2.75 Å away), and lies 0.8 Å off the site, and one O atom has moved 0.9 Å towards the defect's site. At a charge of +3, it has 1 O at 1.28 Å, 1 Sb at 2.09 Å and 1 Sr at 2.62 Å, where O had 1 Sb at 1.99 Å, 1 Sm at 2.29 Å and 2 Sr at 2.55 to 2.81 Å (of which 1 Sr is now 3.05 Å away and 1 Sm is now 2.90 Å away), and lies 1.0 Å off the site, and one O atom has moved 1.1 Å towards the defect's site.", "At a charge of +3, DD-RSH-CAM leaves a force of 2.6 eV/Å, net of any in the perfect cell, on an atom, so that state might gain up to some tenths of an eV by relaxing.", "No charge more positive than +3 was calculated, though it may reach one, so a level may be missing. Each charge's spin was chosen at a k-point that splits degenerate levels, and in PBEsol unless another came close there, so a higher one may be the true one. Only the nearest neighbours are listed, so longer bonds may be left out.", "The charge +1 came out stable by no more than this method's error, so it may not be stable at all. In the study in r²SCAN, the last hole at a charge of +3 is bound hardly more deeply, if at all, than one that traps itself in the perfect crystal, which gains 0.67 eV with its self-interaction avoided. So it may belong or pass to the host, and that charge may not be stable. In our tests on nine oxides of Zn, Cd or main-group metals, DD-RSH-CAM's gap was always wider than the measured one, by 0.7 eV on average. So this gap may be too wide, and levels may lie nearer one edge or both than is given.", "With two or more holes, this defect may have a lower structure than the search found, since the atoms around it can then bond or move in more ways than were tried. So the values that this is likeliest to change aren't given, and the others are for the structures that were found.", "The remaining notes are on the crystal's structure and ground state.", "Learned potentials relaxed some other structures of this formula and put them higher, and DFT didn't calculate them, so one may still be lower."]}, "run_times": {"this_property": ["Our DFT code, r²SCAN DFPT permittivity and Born charges with their ground state (20 atoms, 36 k-points, 144-point k-mesh for the field's response in a reduced basis): 8.5 min on 4 vCPUs (AMD EPYC).", "Our DFT code, RPA@r²SCAN dielectric matrix at one q-point with its ground state (20 atoms, 2 k-points, 1,211 empty bands, 150 eV screening cutoff): 32 s on 16 vCPUs (AMD EPYC).", "Our DFT code, DD-RSH-CAM single point (20 atoms, 24 k-points): 74 s on 16 vCPUs (AMD EPYC).", "Our DFT code, DD-RSH-CAM's screened stand-in single point with band energies (20 atoms, 24 k-points, bands at 3 k-points): 3.2 min on 16 vCPUs (Intel Xeon).", "Our DFT code, r²SCAN single point (20 atoms, 36 k-points): 9 s on 4 vCPUs (Intel Xeon).", "Our DFT code, HSE06 single point with band energies (20 atoms, 24 k-points, bands at 3 k-points): 2.2 min on 16 vCPUs (Intel Xeon).", "Our DFT code, r²SCAN single point with band energies (20 atoms, 64 k-points, bands at 4 k-points): 31 s on 4 vCPUs (Intel Xeon).", "Our DFT code, r²SCAN DFPT Γ-point phonons, permittivity and Born charges with their ground state (20 atoms, 36 k-points, 144-point k-mesh for the field's response in a reduced basis): 7.5 min on 16 vCPUs (AMD EPYC).", "pydefect, finite-size charge corrections, 29 runs: 1 to 4 s each on 4 vCPUs, summing to 70 s.", "Our DFT code, DD-RSH-CAM single point of a supercell, 6 runs (80 atoms, 1 k-point): from 4.1 min to 44 min (spin-polarised) on 4 vCPUs (Intel Xeon), summing to 1.7 h.", "Its runs, timed or not, include those on the perfect crystal, and the semilocal search for the defect's structures."]}}